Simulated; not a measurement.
{"formula": "K2HgSnSb2", "space_group": "P3m1", "property": "relaxed structure and formation energy", "method": {"name": "r²SCAN+rVV10", "program": "our DFT code"}, "notes": ["DFT took every step of the relaxation. No distortion of lower symmetry was looked for, except any that an order of spins or orbitals brings, so the crystal may be unstable against one.", "The values with spin–orbit coupling rest on a further run, with no atom moved. All the others leave it out. In our tests on six compounds, our DFT code and VASP differed by 0.01 eV per atom on average in the coupling's effect on the formation energy.", "The hull is built from a list of measured and predicted phases of these elements, in the same method. Most of those were relaxed by a learned potential and then loosely by DFT, which in a few left the potential's cell as it was.", "A label such as K1 counts that element's sites, in the structure's order.", "Our list of phases has no other structure of this formula, so none was compared.", "Its two gaps alone don't show whether spin–orbit coupling has inverted the bands."], "caution": "Some of these results are doubtful; see the notes after them.", "values": {"formation_energy_eV_per_atom": -0.387, "energy_above_hull_meV_per_atom": 51, "cohesive_energy_eV_per_atom": 2.33, "band_gap_eV": 0.0, "states_at_fermi_level_per_eV_per_atom": 0.012, "unenhanced_sommerfeld_coefficient_mJ_per_K2_per_mol_of_atoms": 0.03, "density_g_per_cm3": 5.02, "volume_Å3_per_atom": 35.35, "magnetic_order": "none", "formation_energy_with_spin_orbit_eV_per_atom": -0.406, "band_gap_with_spin_orbit_eV": 0.12, "dimensions_of_bonding": 3, "is_polar": true, "nearest_neighbours_Å": {"Hg–Sb": 2.71, "Sn–Sb": 3.01, "K–Sb": 3.55, "K–Sn": 3.62}, "neighbours": {"K1": "3 Sn at 3.62 Å, 3 Hg at 3.63 Å and 3 Sb at 3.79 Å", "K2": "6 Sb (3 at 3.55 and 3 at 3.69 Å) and 3 Hg at 3.85 Å", "Hg": "3 Sb at 2.71 Å and 6 K (3 at 3.63 and 3 at 3.85 Å)", "Sn": "3 Sb at 3.01 Å and 3 K at 3.62 Å", "Sb1": "3 Sn at 3.01 Å and 3 K at 3.55 Å", "Sb2": "3 Hg at 2.71 Å and 6 K (3 at 3.69 and 3 at 3.79 Å)"}, "lowest_mixture_of_other_formulas": [{"formula": "KHgSb", "space_group": "P6_3/mmc", "share_of_atoms": 0.5, "formation_energy_eV_per_atom": -0.447, "structure_is_from": "the Materials Project"}, {"formula": "KSnSb", "space_group": "P6_3mc", "share_of_atoms": 0.5, "formation_energy_eV_per_atom": -0.43, "structure_is_from": "the Materials Project"}], "energy_above_that_mixture_meV_per_atom": 51}, "structure": {"cell": {"a": 4.669, "c": 11.235}, "sites": [["K", "1a", 0, 0, 0], ["K", "1a", 0, 0, 0.4605], ["Hg", "1b", "1/3", "2/3", 0.2162], ["Sn", "1c", "2/3", "1/3", 0.7848], ["Sb", "1b", "1/3", "2/3", 0.6664], ["Sb", "1c", "2/3", "1/3", 0.2367]], "relaxed_in": "r²SCAN+rVV10", "before_relaxation": {"source": "a calculated one from the Open Quantum Materials Database", "space_group": "P3m1", "cell": {"a": 4.758, "c": 11.226}, "sites": [["K", "1a", 0, 0, 0], ["K", "1a", 0, 0, 0.463], ["Hg", "1b", "1/3", "2/3", 0.2267], ["Sn", "1c", "2/3", "1/3", 0.7887], ["Sb", "1b", "1/3", "2/3", 0.6716], ["Sb", "1c", "2/3", "1/3", 0.2345]]}}, "notes_on_the_results": {"notes": ["The states at the Fermi level are averaged over about 0.1 eV. The mesh of k-points doesn't resolve so few, so they and the Sommerfeld coefficient are only rough.", "The formation energy is relative to bcc K, solid Hg, grey Sn and rhombohedral Sb.", "No moments survive from a start with parallel spins.", "Any gap is under 0.05 eV, as the valence and conduction bands touch or nearly do.", "Its bands, in r²SCAN+rVV10, touch or overlap only slightly, and that functional can close a real gap."], "on_the_method": {"known_error": "On compounds with a large volume per atom in our tests, it missed measured formation enthalpies by 0.06 eV per atom and volumes by 1.7% on average. Its competing phases and elements may have used any of our builds. Put on one zero, their energies agreed within 0.13 meV per atom in nine of ten, but about one magnetic run in fifty ended in another state."}}, "run_times": {"relaxation_and_ground_state": ["The learned potential PET-MAD, first guess at the structure, which DFT may not use (6 atoms): 8 s on 4 vCPUs (AMD EPYC).", "Our DFT code, r²SCAN+rVV10 single point, 6 runs (6 atoms): from 19 s (50 k-points, spin-polarised) to 33 s (243 k-points, spin-polarised, light settings) on 4 vCPUs (Intel Xeon), summing to 2.4 min.", "Our DFT code, r²SCAN+rVV10 relaxation, 4 runs (6 atoms): from 17 s (243 k-points, 7 steps) to 24 s (540 k-points, 4 steps) on 16 vCPUs (Intel Xeon), summing to 82 s.", "Our DFT code, r²SCAN+rVV10 relaxation (6 atoms, 72 k-points, 6 steps): 23 s on 4 vCPUs (Intel Xeon).", "Our DFT code, r²SCAN+rVV10 single point with band energies, 2 runs (6 atoms, 243 k-points): 15 s (bands at 139 k-points) and 28 s (bands at 378 k-points) on 16 vCPUs (Intel Xeon).", "Our DFT code, r²SCAN+rVV10 single point with band energies, 2 runs (6 atoms, 243 k-points): 10 s (bands at 6 k-points) and 14 s (bands at 14 k-points) on 4 vCPUs (Intel Xeon).", "Our DFT code, r²SCAN+rVV10 single point with density of states (6 atoms, 108 k-points, 864-point k-mesh for the density of states): 25 s on 4 vCPUs (Intel Xeon).", "Our DFT code, r²SCAN+rVV10+SOC single point with density of states (6 atoms, 108 k-points, 864-point k-mesh for the density of states): 53 s on 16 vCPUs (Intel Xeon).", "Our DFT code, r²SCAN+rVV10+SOC single point with band energies, 2 runs (6 atoms, 108 k-points): 9 s (bands at 7 k-points) and 24 s (with a search for the band edges over many further k-points) on 16 vCPUs (Intel Xeon).", "Together these used 71 vCPU-minutes."]}}